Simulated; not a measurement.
{"material": "Pm-3m SrMg(110) on Pm-3m TbZn(110)", "family": "joints between two conductors", "design": {"substrate": "TbZn", "film": "SrMg", "fit": 1}, "method": "One abrupt interface between two stoichiometric slabs in vacuum, at 0 K, with the film strained to the substrate. Each crystal was relaxed beforehand in r²SCAN+rVV10 in VASP. The learned potential PET-MAD ranked its faces and endings, and with D3 chose the arrangement, and but for a ferromagnet set the film's thinning and inner displacements and each slab's far face, which DFT holds as they are. r²SCAN+rVV10 in our DFT code (PAW, 480 eV, dipole correction) relaxed up to 6 Å on each side of the interface, and the same atoms of each slab alone, for up to three pairs of endings. The values are those of the pair with the highest work of separation less what its two cuts cost in the potential.", "check_against_measurements": {"summary": "The works were compared with published values for 30 pairs. The 6 pairs of solid elements, whose values rest on estimated surface energies, were 0.27 J/m² off (root mean square), but the 24 of a metal on a carbide, nitride or boride, mostly measured as liquid drops and then raised by 28% (the median by which the solid metals' calculated surface energies exceed their liquids' measured surface tensions), were 1.3 J/m² too high on average, and their differences hardly beat predicting none (1.15 against 1.26 J/m²). The work functions of 41 faces, nearly all of elements, were 0.31 eV off, and 0.11 eV too low on average. Works between other compounds, and the distance, are unchecked. About a fifth of the library was added after this comparison: most of its magnets, ordered alloys and semimetals, every crystal of over 24 atoms, and those with Pr, Nd or a noble gas.", "properties": {"work of separation": {"bar": "missed, with an error in a change of 1.18 J/m², against a bar of 0.45 and 1.44 for predicting no change", "least_change_taken_as_resolved": "1.45 J/m²"}, "contact potential": {"bar": "missed, with an error in a change of 0.41 eV, against a bar of 0.30 and 0.82 for predicting no change", "least_change_taken_as_resolved": "0.45 eV"}}}, "known_limit": "Where our DFT code holds a lanthanide's 4f shell in the core, it uses pslibrary's PAW files with an added f projector. That projector was set by agreement with VASP, so a repeat in VASP isn't wholly independent.", "warnings": ["The 4f electrons of Tb are held in the core, as for a trivalent atom.", "Nothing tests whether the two crystals would react, or whether this interface could be grown. Other faces, endings or oxygen contents can give very different values."], "substrate": {"formula": "TbZn", "space_group": "Pm-3m", "lattice_lengths_A": [3.546, 3.546, 3.546], "face": "(110)", "cells_in_the_ending": 1, "outer_planes_before_relaxing": "TbZn, TbZn at 2.5 Å", "bare_work_function_eV": 3.72}, "film": {"formula": "SrMg", "space_group": "Pm-3m", "lattice_lengths_A": [4.179, 4.179, 4.179], "face": "(110)", "cells_in_the_ending": 1, "outer_planes_before_relaxing": "SrMg, SrMg at 3.0 Å", "bare_work_function_eV": 3.0}, "fit": "3 cells of SrMg(110) on 4 of TbZn(110), with [1-11] along [001], in 71.1 Å² and 64 atoms; the film is strained by −2.0% and −2.0% in the plane and +0.7% along its normal", "values": {"work_of_separation_J_per_m2": 1.49, "shortest_distance_across_A": 2.87, "contact_potential_eV": -0.72}, "standard_errors": {}, "definitions": {"work_of_separation_J_per_m2": "The energy to part the interface into two relaxed slabs, with the film still strained.", "shortest_distance_across_A": "The shortest distance between an atom of the substrate and one of the film.", "contact_potential_eV": "The film's work function less the substrate's, on the bare faces that join."}, "search": ["the learned potential PET-MAD, with D3's dispersion, relaxed 32 placings, and has a work of separation of 1.48 J/m² for this one", "TbZn ends, before relaxing and in one cell of its face, in TbZn, TbZn at 2.5 Å", "SrMg ends, before relaxing and in one cell of its face, in SrMg, SrMg at 3.0 Å", "the potential has no spin, and was given Y in place of Tb"], "other_endings": [], "bonding": "shortest distance across 2.87 Å (Mg–Zn, the film's atom first); contacts within 1.17 times their covalent radii and 0.7 Å of both atoms' shortest: Mg–Zn 5.6 per nm² at 2.87–2.99 Å, Sr–Zn 5.6 per nm² at 3.25–3.40 Å, Mg–Tb 8.4 per nm² at 3.27–3.55 Å, Sr–Tb 5.6 per nm² at 3.56–3.70 Å", "structure": {"cell_A": [[7.092, 0.0, 0.0], [0.0, 10.03, 0.0], [0.0, 0.0, 35.84]], "symbols": "Tb Zn Tb Zn Tb Zn Tb Zn Tb Zn Tb Zn Tb Zn Tb Zn Tb Zn Tb Zn Tb Zn Tb Zn Tb Zn Tb Zn Tb Zn Tb Zn Tb Zn Tb Zn Tb Zn Tb Zn Sr Mg Sr Mg Sr Mg Sr Mg Sr Mg Sr Mg Sr Mg Sr Mg Sr Mg Sr Mg Sr Mg Sr Mg", "substrate_atoms": 40, "positions_from_the_learned_potential_A": [[7.09, 10.02, 6.95], [1.77, 2.5, 7.01], [0.0, 2.5, 9.45], [1.78, 10.03, 9.4], [0.0, 0.0, 11.95], [1.77, 2.51, 11.95], [7.08, 2.53, 14.51], [1.78, 0.01, 14.37], [0.04, 9.91, 16.8], [1.55, 2.57, 17.15], [7.09, 5.01, 6.95], [1.77, 7.52, 7.01], [0.0, 7.52, 9.45], [1.78, 5.01, 9.4], [0.0, 5.02, 11.95], [1.77, 7.52, 11.95], [7.08, 7.51, 14.43], [1.76, 5.02, 14.48], [7.09, 5.18, 16.98], [2.0, 7.48, 17.17], [3.54, 10.02, 6.95], [5.32, 2.5, 7.01], [3.55, 2.5, 9.45], [5.32, 10.03, 9.4], [3.55, 0.0, 11.95], [5.32, 2.51, 11.95], [3.53, 2.53, 14.43], [5.32, 0.01, 14.38], [3.55, 0.15, 16.8], [5.48, 2.51, 17.07], [3.54, 5.01, 6.95], [5.32, 7.52, 7.01], [3.55, 7.52, 9.45], [5.32, 5.01, 9.4], [3.55, 5.02, 11.95], [5.32, 7.52, 11.95], [3.53, 7.5, 14.52], [5.32, 5.02, 14.46], [3.57, 4.86, 16.98], [5.16, 7.55, 17.07], [6.47, 6.72, 28.89], [5.29, 0.03, 28.6], [4.11, 8.39, 25.79], [0.57, 8.39, 25.96], [6.51, 6.75, 22.85], [5.3, 0.03, 22.82], [3.78, 8.41, 19.88], [0.07, 7.86, 19.25], [1.75, 0.03, 28.89], [0.56, 3.38, 28.6], [6.47, 1.7, 25.79], [2.93, 1.7, 25.96], [1.75, 0.03, 22.85], [0.5, 3.36, 22.95], [6.8, 1.67, 19.87], [3.42, 2.2, 19.26], [4.11, 3.37, 28.89], [2.93, 6.72, 28.6], [1.74, 5.04, 25.79], [5.3, 5.04, 25.96], [4.1, 3.34, 22.86], [3.02, 6.73, 22.96], [1.77, 5.04, 20.2], [5.31, 5.04, 19.87]], "relaxed_positions_A": [[7.09, 10.02, 6.95], [1.77, 2.5, 7.01], [0.0, 2.5, 9.45], [1.78, 10.03, 9.4], [0.0, 0.0, 11.95], [1.77, 2.51, 11.95], [7.09, 2.52, 14.52], [1.77, 0.01, 14.34], [0.0, 9.93, 16.76], [1.59, 2.56, 17.13], [7.09, 5.01, 6.95], [1.77, 7.52, 7.01], [0.0, 7.52, 9.45], [1.78, 5.01, 9.4], [0.0, 5.02, 11.95], [1.77, 7.52, 11.95], [7.1, 7.51, 14.46], [1.77, 5.02, 14.47], [7.08, 5.15, 16.97], [1.95, 7.49, 17.13], [3.54, 10.02, 6.95], [5.32, 2.5, 7.01], [3.55, 2.5, 9.45], [5.32, 10.03, 9.4], [3.55, 0.0, 11.95], [5.32, 2.51, 11.95], [3.53, 2.53, 14.46], [5.32, 0.01, 14.36], [3.54, 0.12, 16.76], [5.46, 2.51, 17.08], [3.54, 5.01, 6.95], [5.32, 7.52, 7.01], [3.55, 7.52, 9.45], [5.32, 5.01, 9.4], [3.55, 5.02, 11.95], [5.32, 7.52, 11.95], [3.55, 7.51, 14.52], [5.32, 5.02, 14.44], [3.55, 4.9, 16.96], [5.17, 7.53, 17.08], [6.48, 6.72, 28.91], [5.3, 0.03, 28.62], [4.12, 8.39, 25.81], [0.58, 8.39, 25.98], [6.51, 6.74, 22.86], [5.3, 0.03, 22.8], [3.74, 8.42, 19.86], [0.05, 7.85, 19.28], [1.76, 0.03, 28.91], [0.57, 3.37, 28.62], [6.48, 1.7, 25.81], [2.94, 1.7, 25.98], [1.76, 0.02, 22.9], [0.48, 3.34, 22.93], [6.88, 1.65, 19.86], [3.47, 2.22, 19.28], [4.12, 3.37, 28.91], [2.94, 6.72, 28.62], [1.75, 5.04, 25.81], [5.3, 5.04, 25.98], [4.09, 3.34, 22.85], [3.03, 6.74, 22.94], [1.77, 5.04, 20.2], [5.31, 5.03, 19.88]], "largest_force_eV_per_A": 0.025}, "run_times": ["structure search with the learned potential PET-MAD and D3 (64 atoms): 71 s on 16 vCPUs (AMD EPYC).", "r²SCAN+rVV10 relaxation of a slab in our DFT code, 2 runs (40 to 64 atoms): 52 to 61 s each on 16 vCPUs (AMD EPYC).", "r²SCAN+rVV10 single point of a slab in our DFT code, 2 runs (40 to 64 atoms): 50 to 122 s each on 16 vCPUs (AMD EPYC).", "r²SCAN+rVV10 relaxation of a slab in our DFT code (24 atoms): 22 s on 16 vCPUs (AMD EPYC).", "r²SCAN+rVV10 single point of a slab in our DFT code (24 atoms): 38 s on 16 vCPUs (AMD EPYC)."]}